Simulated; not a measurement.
{"formula": "ZnAtO3(OH)", "space_group": "Cc", "property": "relaxed structure and formation energy", "method": {"name": "r²SCAN", "program": "our DFT code", "known_error": "On oxides and halides in our tests, it missed measured formation enthalpies by 0.07 eV per atom and volumes by 1% on average."}, "notes": ["A learned potential took the relaxation's first steps, and DFT finished it. No distortion of lower symmetry was looked for, except any that an order of spins or orbitals brings, so the crystal may be unstable against one.", "The values with spin–orbit coupling rest on a further run, with no atom moved. All the others leave it out. In our tests on six compounds, our DFT code and VASP differed by 0.01 eV per atom on average in the coupling's effect on the formation energy.", "The hull is built from a list of measured and predicted phases of these elements, in the same method. Most of those were relaxed by a learned potential and then loosely by DFT, which in a few left the potential's cell as it was.", "A label such as O1 counts that element's sites, in the structure's order.", "Nearly all the compounds of At from which the hull is built are copies of like elements' compounds, so a missing competing phase is likelier than usual.", "Spin–orbit coupling, left out unless a result names it, is strong in At. In our r²SCAN tests it raised four astatides' formation energies by 0.2 eV per At atom, lowered KAtF₄'s by as much, and narrowed the astatides' gaps by up to 0.9 eV.", "Astatine has no stable isotope, so this crystal is radioactive.", "The gap in r²SCAN is typically 20 to 30% too narrow, by our tests.", "With spin–orbit coupling a gap in r²SCAN is usually too narrow, so it needn't be nearer the real one than the gap without."], "caution": "Some of these results are doubtful; see the notes after them.", "values": {"formation_energy_eV_per_atom": -0.821, "energy_above_hull_meV_per_atom": 56, "band_gap_eV": 3.26, "gap_is_direct": false, "least_direct_gap_eV": 3.28, "density_g_per_cm3": 5.69, "volume_Å3_per_atom": 14.19, "magnetic_order": "none", "formation_energy_with_spin_orbit_eV_per_atom": -0.743, "band_gap_with_spin_orbit_eV": 2.15, "least_direct_gap_with_spin_orbit_eV": 2.17, "dimensions_of_bonding": 3, "is_polar": true, "nearest_neighbours_Å": {"O–H": 0.97, "At–O": 1.91, "Zn–O": 1.92}, "neighbours": {"Zn": "4 O at 1.92 to 2.05 Å [ZnO₄, with angles of 91 to 127°]", "At": "6 O (3 at 1.91 to 2.05 and 3 at 2.33 to 2.60 Å)", "O1": "1 H at 0.97 Å, 2 Zn at 1.95 and 2.05 Å (Zn–O–Zn 103°) and 1 At at 2.60 Å", "O2": "1 Zn at 1.92 Å and 1 At at 1.97 Å (Zn–O–At 124°)", "O3": "2 At at 1.91 and 2.49 Å (154° apart)", "O4": "1 Zn at 1.97 Å and 2 At at 2.05 and 2.33 Å", "H": "1 O at 0.97 Å, facing 1 O at 2.54 Å (O–H···O 152°)"}, "shortest_distances_of_other_pairs_Å": {"Zn–Zn": 3.12}, "lowest_mixture_of_other_formulas": [{"formula": "ZnAt2O6", "space_group": "P2_1", "share_of_atoms": 0.643, "formation_energy_eV_per_atom": -0.652, "structure_is_by_analogy": true}, {"formula": "Zn(OH)2", "space_group": "P2_12_12_1", "share_of_atoms": 0.357, "formation_energy_eV_per_atom": -1.282, "structure_is_from": "the Materials Project"}], "energy_above_that_mixture_meV_per_atom": 56}, "structure": {"cell": {"a": 5.696, "b": 11.25, "c": 6.202, "beta": 88.32}, "sites": [["Zn", "4a", 0, 0.0157, 0], ["At", "4a", 0.2477, 0.2664, 0.7918], ["O", "4a", 0.2052, 0.0388, 0.7267], ["O", "4a", 0.2371, 0.4334, 0.8847], ["O", "4a", 0.4869, 0.2144, 0.1072], ["O", "4a", 0.4821, 0.3111, 0.5474], ["H", "4a", 0.3493, -0.0074, 0.7246]], "relaxed_in": "r²SCAN", "before_relaxation": {"source": "a guess, made by putting other elements into another crystal's structure, with its cell estimated from like compounds, by learned potentials and a fit to DFT's volumes", "space_group": "Cc", "cell": {"a": 5.585, "b": 11.366, "c": 6.294, "beta": 95.39}, "sites": [["Zn", "4a", 0, 0.0368, 0], ["At", "4a", 0.1399, 0.2984, 0.7812], ["O", "4a", 0.1471, 0.0597, 0.729], ["O", "4a", 0.1893, 0.4594, 0.8949], ["O", "4a", 0.3621, 0.1696, 0.0769], ["O", "4a", 0.3791, 0.307, 0.5653], ["H", "4a", 0.3184, 0.0465, 0.7584]]}}, "notes_on_the_results": {"notes": ["The crystal's relaxation moved far from the starting structure.", "Through its 4 O, Zn shares an edge with 1 At, and corners with 2 Zn (Zn–O–Zn 103°) and 3 At. Through its 6 O, At shares an edge with 1 Zn, and corners with 3 Zn and 4 At (At–O–At 144 to 154°).", "The formation energy is relative to hcp Zn, solid At₂ (a calculated form, as the solid has never been made), O₂ molecules and H₂ molecules.", "Another structure of this formula, one built by analogy with a form of ZnHIO₄, in space group Ama2, lies 33 meV per atom below the crystal. That structure has a formation energy of −0.854 eV per atom and 12.6 Å³ per atom, and is listed with 14 atoms in its primitive cell. On its own mesh of k-points, that structure's gap is 3.3 eV in r²SCAN.", "No moments survive from a start with parallel spins.", "The band gap is indirect, from a point near k = (0.01, 0.06, −0.1) to a point near k = (0.07, 0.05, 0.12). At their nearest, the two edges' k-points lie 0.09 Å⁻¹ apart. The least direct gap lies at a point near k = (0.04, 0, 0.11). Here k is in the reciprocal axes of the conventional cell."]}, "run_times": {"relaxation_and_ground_state": ["The learned potential PET-MAD, first guess at the structure, which DFT may not use (14 atoms): 14 s on 4 vCPUs (AMD EPYC).", "Our DFT code, r²SCAN single point, 3 runs (14 atoms): from 16 s (36 k-points) to 75 s (200 k-points) on 4 vCPUs (Intel Xeon), summing to 2.6 min.", "Our DFT code, r²SCAN relaxation, 2 runs (14 atoms, 45 k-points): 42 s (2 steps) and 9.4 min (27 steps) on 4 vCPUs (Intel Xeon).", "Our DFT code, r²SCAN single point with band energies (14 atoms, 45 k-points, bands at 111 k-points): 90 s on 16 vCPUs (Intel Xeon).", "Our DFT code, r²SCAN single point with band energies, 3 runs (14 atoms, 45 k-points): from 33 s (bands at 21 k-points) to 42 s (bands at 39 k-points) on 4 vCPUs (Intel Xeon), summing to 1.8 min.", "Our DFT code, r²SCAN+SOC single point with band energies, 2 runs (14 atoms, 36 k-points): 55 s (bands at 14 k-points) and 5.5 min (with a search for the band edges over many further k-points) on 16 vCPUs (Intel Xeon).", "Together these used 3.1 vCPU-hours."]}}